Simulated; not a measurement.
{"formula": "RbBiGeS4", "space_group": "P2_1/c", "property": "relaxed structure and ground state", "method": {"name": "r²SCAN+rVV10", "program": "dft", "spin_orbit_shift_from": {"band gap": "r²SCAN+rVV10+SOC", "formation energy": "r²SCAN+rVV10+SOC"}, "in_general": "The crystal is relaxed with density functional theory in a plane-wave PAW code, using r²SCAN+rVV10, with spin. That is r²SCAN, a meta-GGA functional, with the nonlocal rVV10 term for dispersion forces. DFT starts from a learned potential's guess (PET-MAD or PET-OMat) where that lies near the starting structure, and from the starting structure too where the guess goes far. A few collinear magnetic orders are tried wherever a moment survives, and the relaxation keeps the starting symmetry unless such an order lowers it. All this is at 0 K, for perfectly ordered crystals, without zero-point energy, spin–orbit coupling or a Hubbard U."}, "structure": {"cell": {"a": 6.57, "b": 6.784, "c": 17.804, "beta": 108.32}, "sites": [["Rb", "4e", 0.225, 0.2505, 0.466], ["Bi", "4e", 0.2626, 0.2052, 0.2205], ["Ge", "4e", 0.2936, 0.7306, 0.8413], ["S", "4e", 0.0859, 0.7527, 0.4167], ["S", "4e", 0.0858, 0.6734, 0.7174], ["S", "4e", 0.4735, 0.5124, 0.1355], ["S", "4e", 0.5025, 0.0037, 0.1445]], "relaxed_in": "r²SCAN+rVV10", "starting_structure": "a measured one from the Crystallography Open Database", "before_relaxation": {"space_group": "P2_1/c", "cell": {"a": 6.586, "b": 6.856, "c": 17.981, "beta": 109.07}, "sites": [["Rb", "4e", 0.2097, 0.2431, 0.4646], ["Bi", "4e", 0.2653, 0.1829, 0.2193], ["Ge", "4e", 0.2988, 0.7263, 0.8437], ["S", "4e", 0.087, 0.7398, 0.4152], ["S", "4e", 0.0954, 0.6712, 0.719], ["S", "4e", 0.4796, 0.521, 0.1309], ["S", "4e", 0.4964, 0.0103, 0.1426]]}}, "values": {"volume_Å3_per_atom": 26.91, "density_g_per_cm3": 4.37, "formation_energy_eV_per_atom": -0.77, "cohesive_energy_eV_per_atom": 3.59, "band_gap_eV": 2.11, "least_direct_gap_eV": 2.21, "formation_energy_with_spin_orbit_eV_per_atom": -0.721, "band_gap_with_spin_orbit_eV": 1.74, "magnetic_order": "none"}, "measured": ["Measured at 153 K: a = 6.586 Å, b = 6.856 Å, c = 17.981 Å and β = 109.07° (Yao et al., Inorganic Chemistry, 2002; COD 4319064). The relaxed volume is 1.8% smaller. In the measured cell, the relaxed fractional coordinates put every atom within 0.16 Å of its measured place."], "notes_on_the_results": {"notes": ["Relaxed RbBiGeS₄: space group P2_1/c, 28 atoms in the primitive cell, 26.91 Å³ per atom, 4.37 g/cm³", "Neighbours: Rb has 8 S at 3.30 to 3.56 Å. Bi has 7 S at 2.74 to 3.15 Å. Ge has 4 S (2 at 2.20, 1 at 2.21 and 1 at 2.23 Å) [GeS₄ tetrahedron, angles 103 to 117°]. S1 has 1 Ge at 2.20 Å, 1 Bi at 2.79 Å (Ge–S–Bi 88°) and 3 Rb (1 at 3.35, 1 at 3.54 and 1 at 3.56 Å). S2 has 1 Ge at 2.23 Å, 2 Bi at 2.81 and 2.96 Å and 1 Rb at 3.30 Å. S3 has 1 Ge at 2.20 Å, 2 Bi at 2.92 and 3.14 Å and 2 Rb at 3.44 and 3.47 Å. S4 has 1 Ge at 2.21 Å, 2 Bi at 2.74 and 3.15 Å and 2 Rb at 3.50 and 3.54 Å. The shortest Bi–Ge distance is 3.45 Å and Rb–Ge 3.87 Å.", "Formation energy: −0.770 eV per atom, from bcc Rb (space group Im-3m), rhombohedral Bi (space group R-3m), Ge (space group Fd-3m) and orthorhombic S₈ (space group Fddd).", "Magnetism: no moments survive from a start with parallel spins.", "Band gap (r²SCAN+rVV10): 2.11 eV, indirect, from a point near k = (0.21, 0.17, −0.46) to the zone-boundary point k = (0.5, 0, 0). The least direct gap is 2.21 eV, at the zone-boundary point k = (0.5, 0, 0). Here k is in the reciprocal axes of the conventional cell.", "Band gap in r²SCAN+rVV10, with spin–orbit coupling: 1.74 eV, against 2.11 eV without it. With it the least direct gap is 1.85 eV.", "In r²SCAN+rVV10 the coupling raises the formation energy by 0.049 eV per atom, to −0.721."]}, "run_times": {"this_calculation": ["r²SCAN+rVV10 single point, 2 runs (28 atoms): 15 s (12 k-points, spin-polarised) and 23 s (60 k-points) on 16 vCPUs (Intel Xeon).", "r²SCAN+rVV10 single point (28 atoms, 12 k-points): 13 s on 4 vCPUs (AMD EPYC).", "r²SCAN+rVV10 relaxation (28 atoms, 12 k-points, 8 steps): 43 s on 16 vCPUs (AMD EPYC).", "r²SCAN+rVV10 single point with band energies, 3 runs (28 atoms, 12 k-points): from 11 s (bands at 27 k-points) to 15 s (bands at 15 k-points) on 16 vCPUs, summing to 41 s.", "r²SCAN+rVV10+SOC single point with band energies, 2 runs (28 atoms, 12 k-points): 33 s (with a search for the band edges over many further k-points) and 38 s (bands at 15 k-points) on 16 vCPUs (Intel Xeon).", "Together these used 52 vCPU-minutes."]}}